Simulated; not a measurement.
{"formula": "Ag2RhF5", "space_group": "Cmcm", "property": "relaxed structure and formation energy", "method": {"name": "r²SCAN", "program": "dft", "known_error": "On oxides and halides in our tests, it missed measured formation enthalpies by 0.07 eV per atom and volumes by 1% on average. Its competing phases and elements may have used any of our builds. Put on one zero, their energies agreed within 0.13 meV per atom in nine of ten, but about one magnetic run in fifty ended in another state."}, "notes": ["A learned potential took the relaxation's first steps, and DFT finished it. No distortion of lower symmetry was looked for, except any that an order of spins or orbitals brings, so the crystal may be unstable against one.", "The hull is built from a list of measured and predicted phases of these elements, in the same method. Most of those were relaxed by a learned potential and then loosely by DFT, which in a few left the potential's cell as it was.", "In our tests the cohesive energies of 22 transition metals missed by 0.4 eV per atom on average, and a compound carries its elements' errors in proportion.", "A label such as F1 counts that element's sites, in the structure's order.", "The formation energy is relative to fcc Ag, fcc Rh and F₂ molecules.", "Our list of phases has no other structure of this formula, so none was compared.", "r²SCAN puts Cu's and Ag's filled d levels too high, so such a compound's gap is typically 1 to 2 eV too narrow, and can close."], "caution": "Some of these results are doubtful; see the notes after them.", "values": {"formation_energy_eV_per_atom": -1.46, "energy_above_hull_meV_per_atom": 61, "cohesive_energy_eV_per_atom": 3.41, "band_gap_eV": 0.86, "gap_is_direct": false, "least_direct_gap_eV": 1.01, "density_g_per_cm3": 5.38, "volume_Å3_per_atom": 15.97, "magnetic_order": "none", "dimensions_of_bonding": 3, "is_polar": false, "nearest_neighbours_Å": {"Rh–F": 1.96, "Ag–F": 2.29}, "neighbours": {"Ag": "6 F (4 at 2.29 to 2.43 and 2 at 2.79 to 2.84 Å) and 1 Ag at 2.96 Å", "Rh": "6 F (2 at 1.96, 2 at 1.99 and 2 at 2.01 Å) [RhF₆ octahedron, angles 85 to 95°]", "F1": "2 Rh at 2.01 Å (166° apart) and 2 Ag at 2.79 Å", "F2": "1 Rh at 1.96 Å and 2 Ag at 2.29 and 2.43 Å", "F3": "1 Rh at 1.99 Å and 3 Ag (2 at 2.34 and 1 at 2.84 Å)"}, "shortest_distances_of_other_pairs_Å": {"Ag–Rh": 3.61, "Rh–Rh": 3.99}, "lowest_mixture_of_other_formulas": [{"formula": "Ag3RhF6", "space_group": "P2_1/c", "share_of_atoms": 0.833, "formation_energy_eV_per_atom": -1.463, "structure_is_by_analogy": true}, {"formula": "RhF3", "space_group": "R-3c", "share_of_atoms": 0.167, "formation_energy_eV_per_atom": -1.811, "structure_is_from": "the Materials Project"}], "energy_above_that_mixture_meV_per_atom": 61}, "structure": {"cell": {"a": 3.992, "b": 12.579, "c": 10.176}, "sites": [["Ag", "8f", 0, 0.1298, 0.1046], ["Rh", "4c", 0, 0.838, 0.25], ["F", "4c", 0, 0.3182, 0.25], ["F", "8f", 0, 0.0522, 0.6137], ["F", "8f", 0, 0.2732, 0.6113]], "relaxed_in": "r²SCAN", "before_relaxation": {"source": "a calculated one from the Alexandria database", "space_group": "Cmcm", "cell": {"a": 4.051, "b": 12.693, "c": 10.592}, "sites": [["Ag", "8f", 0, 0.1271, 0.1031], ["Rh", "4c", 0, 0.8356, 0.25], ["F", "4c", 0, 0.3111, 0.25], ["F", "8f", 0, 0.055, 0.6147], ["F", "8f", 0, 0.2764, 0.6145]]}}, "notes_on_the_results": {"notes": ["In a separate calculation of its elastic constants at 0 K, a strain lowered the structure's energy, so it came out mechanically unstable. These values are for it undistorted.", "Through its 6 F, Ag shares edges with 3 Ag and 3 Rh, and corners with 3 Ag (Ag–F–Ag 64 to 117°) and 1 Rh. Through its 6 F, Rh shares edges with 6 Ag, and corners with 2 Ag and 2 Rh (Rh–F–Rh 166°).", "No lower state came from starting with parallel or opposed spins.", "The band gap is indirect, from a point near k = (0.5, 0.5, 0.41) to Γ. The least direct gap lies at a point near k = (0, 1, 0.33). Here k is in the reciprocal axes of the conventional cell."]}, "run_times": {"relaxation_and_ground_state": ["The learned potential PET-MAD, first guess at the structure, which DFT may not use (16 atoms): 12 s on 4 vCPUs (AMD EPYC).", "r²SCAN single point, 5 runs (16 atoms): from 9 s (81 k-points, light settings) to 25 s (81 k-points, spin-polarised, light settings) on 4 vCPUs (AMD EPYC), summing to 91 s.", "r²SCAN relaxation (16 atoms, 80 k-points, 6 steps): 8 s on 16 vCPUs (AMD EPYC).", "r²SCAN single point with band energies (16 atoms, 96 k-points, bands at 99 k-points): 12 s on 16 vCPUs (AMD EPYC).", "r²SCAN single point with band energies, 2 runs (16 atoms, 96 k-points): 19 s (bands at 33 k-points) and 23 s (bands at 9 k-points) on 4 vCPUs (AMD EPYC).", "Together these used 15 vCPU-minutes."]}}